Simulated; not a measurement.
{"what": "The least recoil energy that knocks ZnBr off a surface, as in sputtering and in the ion step of plasma atomic layer etching", "surface": "a rearranged form of amorphous InGaZnO₄ with OH, then modified (OH replaced by Br: 4 in the cell, or 3.4 per nm²)", "kick": "It's given to the group ZnBr, led by its Zn, with ligands that it shared with its neighbours, along the outward normal. All its atoms get the same velocity, whereas a real collision usually hits one. Of a recoil of the Zn alone, only 45% would be the motion of the group as a whole, so its threshold could be quite different.", "series": "Other records change the material, its ending, the modifier, its coverage, the kicked atoms or the angle.", "method": "Born–Oppenheimer molecular dynamics in plane-wave PAW DFT, with r²SCAN in VASP, a cutoff of 400 eV and no dipole correction. It has Γ alone, Gaussian smearing of 0.08 eV, whose free energy it follows, and the PAW files Br, Ga_d, H, In_d, O and Zn.", "search": "The kicked atoms are given one common velocity, and the rest start still, at 0 K. Velocity Verlet moves them on VASP's forces, with no thermostat and a time step that keeps each move under about 0.1 Å. As bonds stretch, the electrons are solved again from spin-polarised starts, and a lower state is taken. A trial near the threshold then goes back to about where that state became the lower. The energy that it still gains is added to the outward motion of the kicked atoms and their ligands. A trial ends once the leading atom has turned back, or has come clear, with whatever it carries, by 2.5 Å more than the covalent radii's sum and at least 4 Å, or by 0.8 Å less once it's over the whole slab and pulled by under 0.2 eV/Å. One that does neither in 1.6 ps or 700 steps, or that nears the slab's next image, counts as not leaving. One that is clear counts as leaving if it has energy to spare. That is its kinetic energy along the normal, less the binding that remains and the numerical drift of the total energy, of which a hot molecule, or one with atoms that weren't kicked, is charged only its rise's share. The binding comes from the slab and the fragment calculated apart, each neutral and as it stands. Kicks are tried until one that takes it off and one that doesn't lie within 6%. That assumes that a stronger kick never does less, which can fail where the atom runs into others or can take them with it. Where that seemed likely, a weaker kick was tried too.", "limits": "This is one site and one direction, and counts only the first flight. What leaves is taken to be neutral, and the electrons stay in their lowest state that was found. Their total spin is free to change, which a real flight may be too quick for, and would then cost more. There are no vibrations, which would spread the threshold, and no spin–orbit coupling, which would lower it for a heavy open-shell atom. It isn't the ion energy at which sputtering begins, since an ion passes on only part of its energy, and that has to be turned outwards.", "check_against_measurements": "Three thresholds in r²SCAN were checked against electron-beam damage. A threshold's largest part is the energy to free an atom, which was checked by 24 elements' cohesive energies, without zero-point or spin–orbit terms. In r²SCAN those are a mean of 0.36 eV (6%) off, and the differences between elements 0.51 eV (25%), of which 94% have the right sign. The three thresholds meet the marks that were set beforehand, and those differences miss theirs, of 20%. Neither check has a surface of this sort, so it's unchecked.", "slab": "Ga₁₂In₁₂Zn₁₂Br₄H₁₀O₅₁, over 116 Å². The slab was cut from a glass that the learned potential PET-MAD-S 1.6 quenched from the melt, and that r²SCAN+rVV10 relaxed to zero stress. Its lower part is held, and carries three split water molecules. That potential placed the water, and annealed the slab, and r²SCAN+rVV10 then chose among several forms. This is one patch of 1.2 nm² of one glass, whose sites differ from each other and from other patches'. All that, and any count in its name, describes the surface as it was first made. A further search with nothing added, on learned potentials and then in DFT, found a rearranged form, which is the start here. Its energy against the first, in eV a cell, is -0.44 in r²SCAN+rVV10, -0.20 in RPBE and -0.43 in rev-vdW-DF2. Back bonds broken: 3 Ga–O, 2 In–O and 1 Zn–O. New ones: 2 In–O, 1 Ga–O and 1 Zn–O. A real surface needn't have this form. The modified layer is the lowest, in r²SCAN+rVV10 in our DFT code, of those that learned potentials proposed after 5,207 trial structures. A plasma leaves a layer that is less ordered, and often thicker. Its lattice is r²SCAN+rVV10's, from our DFT code. Its free atoms were relaxed in r²SCAN in VASP, to a largest force of 0.03 eV/Å.", "threshold_in_r²SCAN": {"eV": 19.2, "between_eV": [18.81, 19.59], "found": "as the middle of those two kicks, to within 2.0%", "the_Zn_leaves_just_above_it_as": "ZnBr₂GaO₂"}, "the_kicked_atoms": {"about": "In r²SCAN, before the kick. Bonds are judged by distance, up to 1.25 times the covalent radii's sum, but none is counted between a compound's cations, and only one for an H on a non-metal. Bader's charges scatter by about 0.1 e between like atoms.", "kicked_mass_Da": 145.3, "depth_of_the_Zn_under_the_highest_atom_Å": 1.8, "bonds_to_the_rest_Å": {"Zn–O": [1.89, 1.93, 2.1], "Br–Zn": [2.41]}, "bonds_within_the_group_Å": {"Zn–Br": [2.46]}, "Bader_charges_e": {"the_kicked_Zn": 1.22, "the_whole_group": 0.69, "mean_of_the_atoms_that_hold_it": {"O": -1.26, "Zn": 1.21}}, "the_slab's_gap_on_these_k_points_eV": 2.19}, "frozen_removal_energy": {"about": "The energy to take the kicked atoms far away with every atom frozen, theirs and the slab's, as single points on the r²SCAN structure. The slab and the free atoms are each neutral, and each the lowest that a few starting spins led to. The other methods start from r²SCAN's electronic states, and only rVV10 has long-range dispersion. Nothing relaxes, so it's more than a desorption energy.", "eV": {"r²SCAN": 6.86, "r²SCAN+rVV10": 7.21, "PBEsol": 6.76, "RPBE": 5.04, "HSE06": 6.53}, "the_methods": "agree that it costs energy", "spread_eV": 2.17, "spread_%_of_r²SCAN's": 31.7, "moments_in_r²SCAN_μB": {"free ZnBr": 1, "the slab that is left": 1.0}}, "trials_in_r²SCAN": [{"kick_eV": 9.903, "outcome": "the Zn turned back", "after_fs": 426, "steps_calculated": 284, "highest_rise_of_the_group's_centre_Å": 6.2, "drift_of_the_total_energy_%_of_the_kick": 4.7}, {"kick_eV": 12.38, "outcome": "the Zn turned back", "after_fs": 408, "steps_calculated": 272, "highest_rise_of_the_group's_centre_Å": 6.68, "drift_of_the_total_energy_%_of_the_kick": 5.2}, {"kick_eV": 15.48, "outcome": "the Zn turned back", "after_fs": 631, "steps_calculated": 421, "highest_rise_of_the_group's_centre_Å": 7.09, "drift_of_the_total_energy_%_of_the_kick": 7.7}, {"kick_eV": 17.34, "outcome": "the Zn turned back", "after_fs": 615, "steps_calculated": 410, "highest_rise_of_the_group's_centre_Å": 7.39, "drift_of_the_total_energy_%_of_the_kick": 6.4}, {"kick_eV": 18.81, "outcome": "the Zn turned back", "after_fs": 606, "steps_calculated": 404, "highest_rise_of_the_group's_centre_Å": 7.81, "drift_of_the_total_energy_%_of_the_kick": 6.5}, {"kick_eV": 19.59, "outcome": "ZnBr₂GaO₂ leaves", "after_fs": 345, "steps_calculated": 254, "highest_rise_of_the_group's_centre_Å": 8.13, "kinetic_energy_along_the_normal_eV": 1.83, "binding_that_remains_eV": 0.37, "spare_eV": 1.27, "gained_by_changes_of_spin_state_eV": 0.03, "drift_of_the_total_energy_%_of_the_kick": 2.7}, {"kick_eV": 20.4, "outcome": "ZnBr₂GaO₂ leaves", "after_fs": 372, "steps_calculated": 264, "highest_rise_of_the_group's_centre_Å": 8.25, "kinetic_energy_along_the_normal_eV": 1.57, "binding_that_remains_eV": 0.62, "spare_eV": 0.84, "gained_by_changes_of_spin_state_eV": 0.07, "drift_of_the_total_energy_%_of_the_kick": 1.7}, {"kick_eV": 23.99, "outcome": "ZnBrO leaves", "after_fs": 141, "steps_calculated": 100, "highest_rise_of_the_group's_centre_Å": 6.44, "kinetic_energy_along_the_normal_eV": 11.79, "binding_that_remains_eV": 0.13, "spare_eV": 11.53, "gained_by_changes_of_spin_state_eV": 0.03, "drift_of_the_total_energy_%_of_the_kick": 0.8}], "the_slowest_flight_that_left": {"about": "In r²SCAN, after the kick of 19.59 eV. The rise, the kinetic energy and the pull are along the normal, for the centre of mass of the kicked atoms with any ligands that hung on them, less any that have broken away. Their moment is that within the PAW spheres, which hold only part of it.", "columns": ["fs", "rise_Å", "kinetic_energy_eV", "the_cell's_potential_energy_eV", "pull_back_eV_per_Å", "moment_μB"], "rows": [[10.3, 0.52, 18.67, 0.86, 2.51, 0.0], [20.8, 1.04, 17.55, 1.8, 2.08, 0.0], [31.3, 1.53, 16.56, 2.6, 2.09, 0.0], [41.8, 2.02, 15.57, 3.23, 2.23, 0.0], [53.8, 2.55, 14.32, 3.88, 2.49, 0.0], [64.3, 3.0, 13.08, 4.53, 3.03, 0.0], [77.8, 3.55, 11.45, 4.78, 2.96, 0.0], [89.8, 4.0, 10.36, 5.26, 1.83, 0.0], [104.8, 4.55, 9.39, 6.21, 2.27, 0.0], [118.3, 5.01, 8.09, 7.12, 3.35, 0.0], [134.8, 5.52, 6.33, 8.28, 3.46, 0.0], [152.8, 6.0, 4.6, 8.82, 3.66, 0.0], [176.8, 6.52, 2.71, 8.82, 3.62, 0.0], [206.8, 7.01, 1.73, 9.75, -0.25, 0.0], [245.8, 7.51, 0.93, 11.32, -1.69, 0.0], [311.8, 8.0, 0.17, 11.42, 1.09, 0.0]], "hardest_pull_eV_per_Å": 3.75, "at_a_rise_of_Å": 6.11, "as_ZnBr₂GaO₂_comes_clear": {"angle_from_the_normal_deg": 22, "kinetic_energy_of_its_sideways_motion_eV": 0.29, "kinetic_energy_of_its_rotation_and_vibration_eV": 4.27, "kinetic_energy_of_the_slab_eV": 2.02, "largest_move_of_an_atom_of_the_slab_Å": 1.32}}, "tests_of_the_method": {"The frozen removal energy in r²SCAN on a shifted 2×2 mesh": {"eV": 6.84, "difference_eV": -0.01, "difference_%": -0.2}}, "structure": {"about": "In Å, with atoms counted from 0.", "cell": [[10.829, 0.0, 0.0], [0.318, 10.751, 0.0], [0.0, 0.0, 26.0]], "symbols": ["O", "O", "Zn", "Zn", "O", "In", "In", "O", "O", "O", "Zn", "O", "O", "In", "Ga", "Ga", "O", "O", "O", "O", "O", "Zn", "O", "In", "In", "O", "O", "O", "O", "In", "O", "In", "Zn", "O", "Ga", "Zn", "In", "O", "Zn", "O", "O", "H", "H", "O", "H", "H", "O", "H", "H", "In", "O", "O", "O", "O", "Ga", "O", "O", "Zn", "O", "O", "Ga", "O", "O", "O", "O", "Ga", "Ga", "In", "Zn", "Zn", "In", "In", "Ga", "O", "O", "O", "Ga", "O", "O", "Zn", "O", "Zn", "O", "O", "O", "O", "O", "Ga", "O", "Ga", "Ga", "H", "O", "H", "Br", "O", "H", "Br", "Br", "Br", "H"], "positions": [[8.868, 9.608, 3.05], [4.489, 2.702, 5.114], [3.717, 7.121, 3.902], [6.086, 3.032, 4.03], [6.423, 4.947, 3.963], [3.377, 4.463, 5.578], [2.622, 1.39, 5.402], [1.716, 3.176, 5.243], [3.888, 10.652, 4.162], [0.259, 7.92, 5.051], [0.766, 6.134, 4.088], [2.601, 5.678, 4.016], [10.501, 5.272, 5.447], [7.698, 0.346, 4.124], [4.83, 9.322, 5.173], [9.493, 8.29, 4.071], [5.386, 7.717, 4.442], [3.435, 8.628, 6.243], [8.09, 4.944, 6.619], [6.345, 10.305, 5.376], [8.415, 7.617, 5.45], [1.709, 9.127, 5.236], [9.246, 10.39, 5.787], [6.727, 6.307, 5.645], [10.23, 7.105, 6.838], [7.258, 2.042, 5.269], [2.184, 5.177, 7.183], [3.678, 0.929, 7.12], [9.913, 2.411, 6.734], [0.573, 3.853, 6.89], [4.987, 5.459, 6.582], [7.68, 9.351, 6.783], [4.381, 7.154, 7.381], [0.994, 0.127, 5.881], [10.218, 0.599, 6.681], [8.079, 2.971, 6.749], [5.629, 1.426, 6.6], [6.286, 7.765, 7.385], [2.419, 8.978, 7.968], [6.467, 2.804, 7.964], [10.09, 6.826, 2.95], [9.985, 6.903, 2.0], [9.552, 5.044, 5.396], [6.706, 1.677, 2.732], [6.159, 1.301, 2.038], [6.772, 5.285, 3.134], [2.513, 8.651, 3.381], [1.832, 8.44, 2.737], [3.297, 10.146, 3.561], [2.276, 5.439, 9.293], [0.544, 8.519, 7.912], [3.288, 7.329, 8.906], [10.401, 5.53, 8.216], [7.162, 5.721, 9.217], [10.233, 9.356, 9.116], [8.744, 8.324, 8.479], [6.574, 0.073, 7.968], [5.652, 4.574, 8.298], [3.016, 10.14, 9.334], [1.559, 2.373, 8.236], [2.933, 1.216, 8.871], [10.011, 0.361, 8.551], [4.241, 4.619, 9.658], [4.452, 1.677, 9.899], [8.924, 3.282, 9.19], [8.669, 4.971, 8.447], [7.087, 7.557, 9.107], [6.554, 1.264, 9.592], [4.086, 8.585, 10.174], [9.213, 0.354, 11.807], [1.707, 2.694, 12.237], [10.791, 2.185, 9.578], [4.784, 3.288, 10.775], [8.252, 7.917, 11.6], [1.585, 1.307, 10.719], [10.235, 6.673, 12.998], [8.406, 3.386, 10.999], [7.507, -0.012, 10.954], [1.048, 4.072, 10.599], [10.168, 8.428, 12.299], [9.704, 2.148, 11.496], [1.878, 10.196, 11.054], [3.791, 3.356, 12.345], [6.621, 2.933, 11.01], [5.982, 8.52, 10.216], [9.134, 5.01, 11.413], [10.751, 9.623, 10.897], [8.442, 6.328, 12.534], [0.932, 4.38, 13.215], [6.975, 9.25, 11.617], [0.198, 5.389, 11.771], [0.549, 4.451, 14.096], [1.225, 6.654, 10.787], [1.79, 7.302, 11.269], [5.603, 9.649, 13.425], [13.666, 8.644, 11.725], [14.135, 8.772, 12.565], [9.616, 10.112, 14.004], [6.717, 5.557, 13.807], [1.911, 0.973, 14.095], [4.226, 2.944, 13.105]], "held_atoms": [0, 1, 2, 3, 4, 5, 6, 7, 8, 9, 10, 11, 12, 13, 14, 15, 16, 17, 18, 19, 20, 21, 22, 23, 24, 25, 26, 27, 28, 29, 30, 31, 32, 33, 34, 35, 36, 37, 38, 39, 40, 41, 42, 43, 44, 45, 46, 47, 48], "kicked_atoms": [79, 97], "direction_of_the_kick": [0, 0, 1], "moves_of_over_0.2_Å_by_the_end_of_the_trial_at_19.59_eV": {"In 49": [0.22, 0.05, 0.01], "O 51": [0.22, -0.05, 0.08], "O 58": [0.22, -0.15, -0.02], "O 59": [0.06, -0.17, -0.12], "O 62": [0.05, -0.18, -0.12], "O 63": [0.09, -0.22, 0.15], "Zn 68": [0.19, -0.13, 0.17], "Zn 69": [0.4, -0.15, 0.13], "In 71": [0.2, -0.13, -0.06], "Ga 72": [0.08, -0.14, -0.12], "O 73": [-1.57, 2.01, 4.97], "O 74": [0.18, -0.13, -0.02], "O 75": [-3.15, 1.73, 6.54], "Ga 76": [0.15, 0.08, -0.14], "O 77": [0.21, -0.2, 1.29], "O 78": [0.15, -0.13, -0.23], "Zn 79": [-2.18, -1.19, 8.18], "O 80": [0.09, -0.12, -0.15], "Zn 81": [0.02, -0.22, -0.26], "O 83": [0.15, -0.17, 0.0], "O 84": [0.23, -0.12, 0.51], "Ga 87": [-1.2, 2.27, 5.09], "O 88": [-0.37, -0.18, -0.22], "Ga 89": [-0.27, 0.12, 0.78], "Ga 90": [-0.06, -0.3, -0.47], "H 91": [-0.71, -0.61, -0.58], "Br 94": [-0.93, 0.3, 0.2], "O 95": [-0.03, -0.26, -0.07], "H 96": [-0.2, -0.16, -0.01], "Br 97": [-1.03, -4.52, 8.09], "Br 98": [1.11, 1.6, 1.93], "Br 99": [-0.72, 0.19, 0.08], "H 100": [0.06, -0.23, -0.17]}}, "run_times": ["r²SCAN relaxation in VASP (101 atoms): 867 s on 32 vCPUs (AMD EPYC).", "single point in VASP (r²SCAN), 7 runs (95 to 101 atoms): 112 to 699 s each on 32 vCPUs (AMD EPYC, Intel Xeon).", "single points of a free atom or molecule in VASP, in several spin states (r²SCAN), 4 runs (2 to 6 atoms): 66 to 611 s each on 16 vCPUs (AMD EPYC, Intel Xeon).", "a leg of a r²SCAN trajectory in VASP, 35 runs (101 atoms): 1,394 to 6,631 s each on 32 vCPUs (AMD EPYC, Intel Xeon).", "single points in VASP (r²SCAN, r²SCAN+rVV10, PBEsol, RPBE), 2 runs (99 to 101 atoms): 182 to 674 s each on 32 vCPUs (AMD EPYC).", "single points of a free atom or molecule in VASP, in several spin states (r²SCAN, r²SCAN+rVV10, PBEsol, RPBE) (2 atoms): 88 s on 16 vCPUs (AMD EPYC).", "r²SCAN single point in VASP, with Bader's charges by critic2 (101 atoms): 161 s on 32 vCPUs (AMD EPYC).", "single points in VASP (r²SCAN, HSE06), 2 runs (99 to 101 atoms): 785 to 1,463 s each on 32 vCPUs (AMD EPYC, Intel Xeon).", "single points of a free atom or molecule in VASP, in several spin states (r²SCAN, HSE06) (2 atoms): 76 s on 16 vCPUs (AMD EPYC)."]}